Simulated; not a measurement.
{"formula": "MnSe2", "space_group": "Pa-3", "property": "surface energy and band edges", "of": {"face": "(1 1 1)", "terminations": ["3 Se, with Se at 0.80 Å beneath it as cut", "3 Se, with Se at 0.79 Å beneath it as cut"]}, "method": {"name": "r²SCAN on a slab, with HSE06 for the band edges that are marked so", "program": "dft"}, "notes": ["The cut breaks 8.4 Mn–Se (2.68 to 2.71 Å) and 5.6 Se–Se (2.39 Å) bonds per nm², for the two new faces together.", "The slab's two sides differ, so its energy and stress are their means, and any pair of numbers is in the order of the terminations.", "The slab is bare and stoichiometric. A learned potential (PET-OMat) chose its cut and starting positions, from which r²SCAN relaxed it, with its middle held.", "The remaining notes are on the crystal's structure and ground state.", "A real form can lie above another if it is made at high pressure or temperature. DFT can also misrank two forms, as r²SCAN puts rutile above anatase, and hcp Co above bcc.", "r²SCAN can choose the wrong magnetic order, or give one to a crystal that really has none."], "caution": "Some of these results are doubtful; see the notes after them.", "structure": {"cell": {"a": 6.407}, "sites": [["Mn", "4a", 0, 0, 0], ["Se", "8c", 0.3924, 0.3924, 0.3924]], "relaxed_in": "r²SCAN", "starting_structure": "a measured one from the Crystallography Open Database", "slab": {"atoms": 120, "thickness_A": 18.5, "surface_cell": {"a": 9.06, "b": 15.7, "gamma": 90.0}}}, "values": {"mean_surface_energy_J_per_m2": null, "ionisation_energy_eV": null, "electron_affinity_eV": null}, "ground_state": {"method": "r²SCAN", "program": "dft", "energy_above_hull_meV_per_atom": 47, "magnetic_order": "antiferromagnetic"}, "notes_on_the_results": {"notes": ["The slab, or the cell that it's set against, may not have kept the crystal's state of spins and orbitals, since the slab has under a quarter of that cell's gap. So its figures are unreliable, and none is given as a value.", "The remaining notes are on the crystal's structure and ground state.", "The crystal lies 47 meV per atom above another structure of this formula, one from our own calculations in space group P-3m1.", "In rougher runs, whose k-points may differ, another magnetic order lies only 2.6 meV per Mn above the one that is given, and has a gap in r²SCAN that is about 0.4 eV narrower.", "In its magnetic order, a distortion shifts atoms by up to 0.01 Å, which is averaged out in the structure that is given.", "Without a U, the gap in r²SCAN of a compound with moments on an open d shell can be several times too narrow."], "on_the_method": {"known_error": "None applies, since it gives no value."}}, "run_times": {"this_property": ["The learned potential PET-OMat, first guess at the structure, which DFT may not use (24 atoms): 10 s on 4 vCPUs (AMD EPYC).", "The learned potential PET-OMat, screening and relaxations of candidate slabs, 3 runs (at most 96 atoms): from 61 s (1 face) to 4.6 min (8 faces) on 16 vCPUs, summing to 7.1 min.", "r²SCAN relaxation in a fixed cell, 6 runs (spin-polarised, cell with vacuum): from 69 s (24 atoms, 16 k-points, 6 steps) to 11 min (72 atoms, 12 k-points, 7 steps) on 16 vCPUs (AMD EPYC), summing to 26 min.", "r²SCAN relaxation in a fixed cell (120 atoms, 12 k-points, spin-polarised, cell with vacuum, 7 steps): 9.3 min on 32 vCPUs (AMD EPYC).", "r²SCAN single point, 9 runs (spin-polarised): from 18 s (24 atoms, 9 k-points, cell with vacuum) to 7.0 min (72 atoms, 24 k-points, cell with vacuum) on 16 vCPUs (AMD EPYC), summing to 25 min.", "r²SCAN single point (120 atoms, 24 k-points, spin-polarised, cell with vacuum): 9.9 min on 32 vCPUs (Intel Xeon).", "HSE06 single point with band energies (24 atoms, 18 k-points, bands at 5 k-points, spin-polarised): 67 s on 32 vCPUs (AMD EPYC).", "r²SCAN single point with band energies (24 atoms, 18 k-points, bands at 1 k-point, spin-polarised): 28 s on 4 vCPUs (AMD EPYC).", "r²SCAN single point with band energies, 2 runs (spin-polarised): 26 s (24 atoms, 75 k-points, bands at 1 k-point) and 3.1 min (48 atoms, 25 k-points, bands at 16 k-points, cell with vacuum) on 16 vCPUs (AMD EPYC).", "HSE06 single point (72 atoms, 6 k-points, spin-polarised, cell with vacuum): 37 min on 32 vCPUs (Intel Xeon).", "HSE06 single point (24 atoms, 9 k-points, spin-polarised, cell with vacuum): 2.6 min on 16 vCPUs (AMD EPYC).", "Together these used 47 vCPU-hours.", "These runs were for 3 cuts of its faces together."]}}